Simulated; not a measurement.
{"formula": "Cd2ZnO3", "space_group": "Imm2", "property": "point defect", "of": {"defect": "O vacancy", "site": ["O", "2b", 0, 0.5, 0.7157]}, "method": {"name": "r²SCAN supercell at one k-point, searched from several starting structures in PBEsol, relaxed in VASP, given its energies by single points in our DFT code, corrected for its size, and set against HSE06's band edges", "program": "VASP 6.6.1 for the supercells' structures, with our DFT code for their energies, our DFT code for the band edges and the permittivity, and pydefect 0.10.1 for the correction", "known_error": "Seven anion vacancies' levels were 0.6 eV from measured ones on average; formation energies were 0.5 eV off for Schottky and Frenkel pairs, nearly all in halides, and a like calculation of neutral oxygen vacancies was 0.8 eV off. All those tests but the oxygen vacancies' had VASP's energies for the supercells, and not our DFT code's. The cells weren't relaxed again in our DFT code, which would usually change the energies only slightly."}, "notes": ["Charges from +2 to 0 were calculated, in a supercell of 54 atoms whose images lie 10.3 Å apart. There, at one mean-value k-point, away from Γ, VASP relaxed eight defect structures with PBEsol, and then, with r²SCAN, the best at each charge that the defect held. A relaxation stops, often at its first step in the second functional, once it is predicted to gain under 4 meV more in the first or 8 meV in the second, and that gain is counted. One that runs out of steps may have up to 50 meV left. The size correction (after Kumagai and Oba) uses a static permittivity of 11.1 to 11.8 by axis, from our DFT code's perturbation theory with r²SCAN. That functional gives this crystal a direct gap of only 0.23 eV, so the permittivity is a rough one, from a coarse k-mesh that avoids the points of high symmetry. Of two sites it is on the one that is lowest at a charge of +2, by 0.05 eV in PBEsol. Its other charges were started only there, and on another site its levels may differ.", "The remaining notes are on the crystal's structure and ground state.", "The gap of an oxide of Zn, Cd, In or tetravalent Sn in r²SCAN is often half the real one."], "caution": "Some of these results are doubtful; see the notes after them.", "values": {"host_band_gap_eV": 1.26, "stable_charges": [2, 1, 0], "further_charges_may_be_stable": true, "transition_levels": [{"charges": "+2/+1", "above_valence_band_eV": 1.22, "below_conduction_band_eV": 0.04, "kind": "shallow donor"}, {"charges": "+1/0", "above_valence_band_eV": 1.25, "below_conduction_band_eV": 0.01, "kind": "shallow donor"}], "formation_energy_with_fermi_level_at_valence_band_top_eV": {"+2": -2.07, "+1": -0.85, "0": 0.4}, "formation_energy_with_fermi_level_in_mid_gap_eV": -0.81, "growth_for_these_energies": {"favours_the_defect": "most", "chemical_potentials_from_elements_at_0_K_eV": {"O": -2.51}, "in_equilibrium_with": ["the phases into which the crystal would decompose, in its place", "elemental Cd", "solid CdO from the Materials Project"]}, "opposite_growth": {"chemical_potentials_from_elements_at_0_K_eV": {"O": -1.1}, "in_equilibrium_with": ["the phases into which the crystal would decompose, in its place", "O₂ gas at 1000 K and 1 bar"], "adds_to_formation_energy_eV": 1.41}}, "structure": {"cell": {"a": 3.42, "b": 10.414, "c": 4.924}, "sites": [["Cd", "4d", 0, 0.3369, 0], ["Zn", "2a", 0, 0, 0.0044], ["O", "2b", 0, 0.5, 0.7157], ["O", "4d", 0, 0.1548, 0.7773]], "relaxed_in": "r²SCAN", "starting_structure": "a calculated one from the Alexandria database"}, "ground_state": {"method": "r²SCAN", "program": "our DFT code", "energy_above_hull_meV_per_atom": 77, "magnetic_order": "none"}, "notes_on_the_results": {"notes": ["Aligned by the mean electrostatic potential, HSE06's valence-band top lies 0.74 eV below r²SCAN's, and its conduction-band bottom 0.31 eV above r²SCAN's, whose gap is 0.22 eV with the supercell's settings. Unless it is said below, a deep level stays put while those edges move, so its depth changes by that edge's shift.", "The formation energies and levels are from single points in our DFT code with r²SCAN, at the same k-point, on the structures that VASP relaxed: the perfect cell's and the defect's at charges of +2, +1 and 0. The elements' energies are our DFT code's too, as the chemical potentials are. The structures, the spins, the orbitals that decide which states count and the band masses are VASP's. So are r²SCAN's own gap and band edges above.", "The level (+2/+1) is shallow: no deeper state of its electron was found by a search that began in PBEsol, and a hydrogen-like model with a calculated band mass of 0.1 free-electron masses binds it by roughly 0.042 eV. The level (+1/0) is shallow: no deeper state of its electron was found by a search that began in PBEsol, and a hydrogen-like model with a calculated band mass of 0.1 free-electron masses binds it by roughly 0.011 eV.", "At a charge of +2, its 2 nearest Zn (at first 2.00 Å away) move about 0.5 Å outwards, and its 2 nearest Cd (at first 2.20 Å away) move about 0.3 Å outwards.", "At a charge of 0 it or the atoms near it can rearrange, but the best such structure that was found misses being stable by 0.12 eV where it comes nearest: its 2 nearest Zn (at first 2.00 Å away) move about 0.2 Å outwards, and its 2 nearest Cd (at first 2.20 Å away) move about 0.35 Å inwards.", "These energies put the crystal 77 meV per atom above its competing phases of other formulas, so it is taken as level with them, which narrows the chemical potentials' range or fixes them.", "No run was made at a negative charge, since the search stops where PBEsol shows no level of the defect's own for more electrons, so such a state isn't ruled out.", "O₂ is taken as no richer than at 1000 K and 1 bar, and all else is at 0 K. With the Fermi level less than 1.03 eV above the valence-band top its energy is below zero, so it would form until it had pushed the Fermi level back. No growth is in equilibrium with so unstable a crystal. Its own atoms' chemical potentials are on average 0.08 eV higher than those that are used, and one element's may be many times that, which would shift the formation energies, but not the levels.", "With so narrow a gap in r²SCAN the bands are far from parabolic, so the band mass is rough, and so is a shallow level's depth."]}, "run_times": {"this_property": ["Our DFT code, r²SCAN single point (6 atoms, 120 k-points): 5 s on 4 vCPUs (Intel Xeon 6975P-C).", "Our DFT code, HSE06 single point (6 atoms, 243 k-points): 35 s on 16 vCPUs (AMD EPYC).", "Our DFT code, r²SCAN single point with band energies (6 atoms, 243 k-points, bands at 4 k-points): 11 s on 4 vCPUs (Intel Xeon 6975P-C).", "Our DFT code, r²SCAN DFPT permittivity and Born charges with their ground state (6 atoms, 135 k-points): 6.2 min on 4 vCPUs (AMD EPYC 7R32).", "Our DFT code, r²SCAN DFPT Γ-point phonons with their ground state (6 atoms, 135 k-points): 12 min on 4 vCPUs (Intel Xeon 6975P-C).", "pydefect, finite-size charge corrections, 7 runs: 2 to 3 s each on 4 vCPUs, summing to 17 s.", "Our DFT code, r²SCAN single point, 4 runs (1 k-point): from 21 s (54 atoms) to 60 s (53 atoms, spin-polarised, charged cell) on 4 vCPUs (Intel Xeon), summing to 2.6 min.", "Its runs, timed or not, include those on the perfect crystal, and any on an element, but not those behind its hull of competing phases."]}}